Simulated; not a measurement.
{"formula": "Sr2SnS4", "space_group": "Ama2", "property": "spin–orbit splittings at the band edges", "method": {"name": "r²SCAN with spin–orbit coupling", "program": "dft", "known_error": "In our tests on 11 semiconductors with no atom heavier than tellurium, r²SCAN's split-off energies were typically 5% under the measured ones (in Carrier and Wei, arXiv:cond-mat/0403409), while its gaps are usually too narrow, and its spin splittings have had only one test against measurement (Sakano et al., arXiv:1205.3005)."}, "notes": ["The bands, and so the gap, were made self-consistent with spin–orbit coupling, with no atom moved.", "The remaining notes are on the crystal's structure and ground state.", "The gap in r²SCAN+rVV10 is typically 20 to 30% too narrow, by our tests."], "values": {"r²SCAN_gap_without_the_coupling_eV": 3.07, "r²SCAN_gap_with_the_coupling_eV": 3.05, "valence_top_at": "Γ", "conduction_bottom_at": "Γ", "valence_spin_splitting_meV": 0, "valence_spin_splitting_coefficient_α_eV_Å": "under 0.05", "conduction_spin_splitting_meV": 0, "conduction_spin_splitting_coefficient_α_eV_Å": "under 0.05"}, "structure": {"cell": {"a": 9.985, "b": 10.314, "c": 7.267}, "sites": [["Sr", "4a", 0, 0, 0], ["Sr", "4b", 0.25, 0.1912, 0.4606], ["Sn", "4b", 0.25, 0.2773, 0.9727], ["S", "4b", 0.25, 0.0701, 0.8145], ["S", "4b", 0.25, 0.4396, 0.7381], ["S", "8c", 0.0547, 0.2741, 0.165]], "relaxed_in": "r²SCAN+rVV10", "starting_structure": "a measured one from the Crystallography Open Database"}, "ground_state": {"method": "r²SCAN+rVV10", "program": "dft", "energy_above_hull_meV_per_atom": 20, "magnetic_order": "none"}, "notes_on_the_results": {"notes": ["Without the coupling, neither edge is a threefold level that lies clear of the other bands, so no split-off energy is given.", "Spins at the valence edge: the band's two branches lie within 1 meV of each other. Near Γ they have no splitting that is linear in k, or one with a coefficient under 0.05 eV Å.", "Spins at the conduction edge: the band's two branches lie within 1 meV of each other. Near Γ they have no splitting that is linear in k, or one with a coefficient under 0.05 eV Å."]}, "run_times": {"this_property": ["r²SCAN single point, 2 runs (14 atoms): 8 s (32 k-points) and 17 s (108 k-points) on 4 vCPUs (AMD EPYC).", "r²SCAN single point with band energies (14 atoms, 32 k-points, bands at 55 k-points): 12 s on 16 vCPUs (AMD EPYC).", "r²SCAN single point with band energies (14 atoms, 32 k-points, bands at 15 k-points): 31 s on 4 vCPUs (Intel Xeon).", "r²SCAN+SOC single point with band energies (14 atoms, 32 k-points, with a search for the band edges): 5.9 min on 16 vCPUs (Intel Xeon).", "Together these used 1.7 vCPU-hours."]}}